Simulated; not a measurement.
{"formula": "Y2SiO5", "space_group": "C2/c", "property": "point defect", "of": {"defect": "C on O's site", "site": ["O", "8f", 0.0898, 0.4978, 0.1415]}, "method": {"name": "r²SCAN supercell at one k-point, searched from several starting structures in PBEsol, corrected for its size, and set against HSE06's band edges", "program": "VASP 6.6.1, with our DFT code for the band edges and the permittivity, and pydefect 0.10.1 for the correction", "known_error": "Twenty-four acceptors' levels were 0.26 eV from measured ones on average, and mostly too deep; formation energies were 0.5 eV off for Schottky and Frenkel pairs, nearly all in halides, and a like calculation of neutral oxygen vacancies was 0.8 eV off."}, "notes": ["The remaining notes are on the crystal's structure and ground state.", "The gap in r²SCAN is typically 20 to 30% too narrow, by our tests."], "caution": "Some of these results are doubtful; see the notes after them.", "structure": {"cell": {"a": 14.431, "b": 6.739, "c": 10.426, "beta": 122.2}, "sites": [["Y", "8f", 0.0367, 0.2446, 0.4653], ["Y", "8f", 0.1416, 0.1234, 0.8352], ["Si", "8f", 0.1814, 0.4094, 0.3075], ["O", "8f", 0.0178, 0.0954, 0.8974], ["O", "8f", 0.0898, 0.4978, 0.1415], ["O", "8f", 0.1191, 0.2133, 0.3206], ["O", "8f", 0.2036, 0.1466, 0.6751], ["O", "8f", 0.2005, 0.4319, 0.9371]], "relaxed_in": "r²SCAN", "starting_structure": "a measured one from the Crystallography Open Database"}, "values": {"stable_charges": null, "transition_levels": null, "formation_energy_with_fermi_level_at_valence_band_top_eV": null, "formation_energy_with_fermi_level_in_mid_gap_eV": null}, "ground_state": {"method": "r²SCAN", "program": "our DFT code", "energy_above_hull_meV_per_atom": 0, "magnetic_order": "none"}, "notes_on_the_results": {"notes": ["Charges from +4 to −2 were calculated, in a supercell of 96 atoms whose images lie 10.4 Å apart. There, at one mean-value k-point, away from Γ, VASP relaxed 137 defect structures with PBEsol, and then, with r²SCAN, the best at each charge that the defect held. A relaxation stops, often at its first step in the second functional, once it is predicted to gain under 4 meV more in the first or 8 meV in the second, and that gain is counted. One that runs out of steps may have up to 50 meV left. The size correction (after Kumagai and Oba) uses a static permittivity of 10.0 to 12.0 by axis. Each of three sites of O had its own search through the charges. The numbers here are for the site O2, on which the defect costs least in r²SCAN, to within 0.05 eV, at a charge of 0. Of the five sites that O has, only three were calculated.", "The band edges are HSE06's, by our DFT code, 6.5 eV apart. Aligned by the mean electrostatic potential, HSE06's valence-band top lies 0.76 eV below r²SCAN's, and its conduction-band bottom 0.29 eV above r²SCAN's, whose gap is 5.45 eV with the supercell's settings. Unless it is said below, a deep level stays put while those edges move, so its depth changes by that edge's shift.", "The defect's levels aren't settled, since at a charge of +4 a run didn't finish or didn't settle.", "The study goes on without counting those runs of the defect, so none of the numbers below is settled. As the Fermi level rises through the gap, the defect's charge goes from +4 to +1, then 0, then −1, then −2. (+4/+1) lies 2.71 eV above the valence-band top and 3.80 eV below the conduction-band bottom. It takes more than one electron at once (negative U), and there the charge +3 lies 0.30 eV higher and +2 lies 0.20 eV higher. (+1/0) lies 2.87 eV above the valence-band top and 3.64 eV below the conduction-band bottom. (0/−1) lies 3.50 eV above the valence-band top and 3.01 eV below the conduction-band bottom. (−1/−2) lies 4.46 eV above the valence-band top and 2.05 eV below the conduction-band bottom.", "At a charge of −2, it has 1 Si at 1.73 Å and 3 Y at 2.26 to 2.56 Å, where O had 1 Si at 1.63 Å and 2 Y at 2.31 to 2.34 Å, and lies 0.3 Å off the site. At a charge of −1, with one unpaired electron and 64% of the atoms' spin on one C, it has 1 Si at 1.77 Å and 3 Y at 2.34 to 2.65 Å, where O had 1 Si at 1.63 Å and 2 Y at 2.31 to 2.34 Å, and lies 0.3 Å off the site. At a charge of 0, with two unpaired electrons and 65% of the atoms' spin on one C, it has 1 Si at 1.81 Å and 2 Y at 2.42 to 2.49 Å, where O had 1 Si at 1.63 Å and 2 Y at 2.31 to 2.34 Å. At a charge of +1, with one unpaired electron and 53% of the atoms' spin on one C, it has 1 O at 1.40 Å and 2 Y at 2.38 to 2.50 Å, where O had 1 Si at 1.63 Å and 2 Y at 2.31 to 2.34 Å (of which 1 Si is now 1.86 Å away), and lies 0.6 Å off the site, and one O atom has moved 1.2 Å towards the defect's site. At a charge of +4, it has 2 O at 1.28 to 1.41 Å, where O had 1 Si at 1.63 Å and 2 Y at 2.31 to 2.34 Å (of which 2 Y are now 2.63 to 3.07 Å away and 1 Si is now 4.02 Å away), and lies 2.1 Å off the site, and 2 O atoms have moved 0.8 to 1.0 Å towards the defect's site.", "Formation energy, not settled: 4.23 eV with the Fermi level in mid-gap (−6.77 eV at the valence-band top and −0.83 eV at the conduction-band bottom), under the conditions of growth that favour the defect most, with chemical potentials, counted from the elements at 0 K, of 0.00 eV for C and −4.64 eV for O, in equilibrium with elemental C, solid Y₂O₃ from the Materials Project and solid SiC from the Materials Project. Where the energy is below zero, the defect would form until it had moved the Fermi level.", "At a charge of +4 the defect can capture an electron from the conduction-band bottom, which frees 3.50 eV. Its luminescence isn't settled, since its levels aren't, so these numbers are only for information. The atoms then move, by 3.3 amu^½ Å in mass-weighted distance, and give 1.63 eV to phonons, so the emission peaks at 1.87 eV. Of that relaxation, 0.38 eV is the correction for the cell's size, mostly for the ions' polarisation beyond it. The motion and its forces are only those within the cell. By the forces that set off that motion, the phonons' mean energy is 95 meV, and so the Huang–Rhys factor is 17. That makes the band 0.93 eV wide at half its height in the cold, and 0.95 eV at 300 K. The two states' parabolas cross 0.54 eV up, which is the classical barrier to capture without light. Any error in HSE06's gap passes into these energies. This capture is at the level (+4/+3), 3.01 eV above the valence-band top and 3.50 eV below the conduction-band bottom. That isn't among the levels above, since the state at a charge of +3 misses being stable by 0.30 eV where it comes nearest. In that state, with one unpaired electron and 66% of the atoms' spin on one C, it has 2 O at 1.39 to 1.57 Å, where O had 1 Si at 1.63 Å and 2 Y at 2.31 to 2.34 Å (of which 2 Y are now 2.60 to 2.93 Å away and 1 Si is now 3.84 Å away), and lies 2.0 Å off the site, and one Si atom has moved 1.0 Å away from the defect's site.", "At a charge of +4 at least one starting structure didn't settle, or rearranged the whole cell, and is left out.", "The levels on the other sites are only for information, and are from r²SCAN's energies, counted from HSE06's valence-band top. On O3 it costs 0.11 eV more in mid-gap, and has (+4/0) at 2.65 eV; (0/−1) at 3.49 eV; (−1/−2) at 4.35 eV. On O1 it costs 0.19 eV less in mid-gap, and has (+4/+3) at 2.12 eV; (+3/+2) at 2.52 eV; (+2/+1) at 2.81 eV; (+1/−1) at 3.95 eV; (−1/−2) at 4.63 eV, though that isn't settled. On O1 the levels aren't settled, since at a charge of +4 a run didn't finish or didn't settle. So a lower state on another site may have been missed.", "No charge more positive than +4 was calculated, though it may reach one, so a level may be missing, and the formation energy too high. Each charge's spin was chosen in PBEsol, at a k-point that splits degenerate levels, so a higher one may be the true one. At a charge of +4 it has moved so far that it is really an interstitial beside a vacancy. Only the nearest neighbours are listed, so longer bonds may be left out. An element's sites are numbered in the order in which the structure lists them."]}, "run_times": {"this_property": ["Our DFT code, r²SCAN single point (32 atoms, 30 k-points): 17 s on 4 vCPUs (Intel Xeon 6975P-C).", "Our DFT code, HSE06 single point with band energies (32 atoms, 16 k-points, bands at 4 k-points): 2.1 min on 16 vCPUs (AMD EPYC).", "Our DFT code, r²SCAN single point with band energies (32 atoms, 60 k-points, bands at 4 k-points): 10 s on 16 vCPUs (AMD EPYC).", "Our DFT code, r²SCAN DFPT Γ-point phonons, permittivity and Born charges with their ground state (32 atoms, 30 k-points, further k-points of its own for the field's response): 86 s on 16 vCPUs (AMD EPYC).", "pydefect, finite-size charge corrections, 121 runs: 2 to 5 s each on 4 vCPUs, summing to 4.7 min.", "Its runs, timed or not, include those on the perfect crystal, and any on an element, but not those behind its hull of competing phases."]}}